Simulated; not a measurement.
{"formula": "Y3Ru2Al9", "space_group": "Immm", "property": "plasma frequency and Fermi velocity", "method": {"name": "r²SCAN", "program": "The DFT code and BoltzTraP2 26.3.1", "known_error": "In our tests on 28 metals, its plasma frequencies missed the measured ones by 13% in the median and were mostly too high, most of all in the magnets Fe and FeSn, at 1.7 and 2.6 times the measured."}, "notes": ["BoltzTraP2 interpolated the bands from 1031 irreducible k-points. The sums over the Fermi surface are at 300 K, without spin–orbit coupling. The plasma frequency is Drude's, unscreened. All electrons are taken to have one mean free path λ, which isn't calculated. Correlations that make electrons heavier are left out."], "structure": {"cell": {"a": 4.309, "b": 9.543, "c": 12.427}, "sites": [["Y", "2a", 0, 0, 0], ["Y", "4i", 0, 0, 0.2978], ["Ru", "4h", 0, 0.1733, 0.5], ["Al", "2d", 0.5, 0, 0.5], ["Al", "8l", 0, 0.2837, 0.1254], ["Al", "8l", 0, 0.3599, 0.3504]], "relaxed_in": "r²SCAN", "starting_structure": "a calculated one from the Alexandria database"}, "values": {"plasma_frequency_eV": 2.45, "rms_fermi_velocity_1e5_m_per_s": 2.95, "resistivity_times_mean_free_path_1e-16_ohm_m2": 27.3, "lowest_plasma_frequency_eV": 2.21, "highest_plasma_frequency_eV": 2.76, "resistivity_times_mean_free_path_along_best_axis_1e-16_ohm_m2": 25.5, "resistivity_times_mean_free_path_along_worst_axis_1e-16_ohm_m2": 29.3}, "ground_state": {"method": "r²SCAN", "program": "dft", "energy_above_hull_meV_per_atom": 62, "magnetic_order": "none"}, "notes_on_the_results": {"notes": ["The plasma frequency is 2.76 eV along a, 2.36 along c and 2.21 along b, with a root mean square of 2.45. On their own k-mesh, these sums have 0.48 states per eV and atom at the Fermi level.", "The resistivity times λ is 25.5 × 10⁻¹⁶ Ω m² along a, 27.4 along c and 29.3 along b, with a harmonic mean of 27.3."]}, "run_times": {"this_property": ["r²SCAN single point with band energies, 7 runs (14 atoms, 160 k-points): from 11 s (bands at 54 k-points) to 38 s (bands at 1,031 k-points) on 16 vCPUs (AMD EPYC), summing to 2.2 min.", "BoltzTraP2, band interpolation and Boltzmann transport, 4 runs (14 atoms, 6 bands): from 3 s (54 irreducible k-points) to 8 s (1,031 irreducible k-points) on 4 vCPUs (AMD EPYC), summing to 17 s.", "Together these used 36 vCPU-minutes."]}}